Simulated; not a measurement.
{"material": "amorphous SiO₂/largely crystalline HfO₂ with an oxide layer of 50% Be and 50% Nb", "family": "dipole layers between amorphous silica and largely crystalline hafnia", "design": {"dopant": "Nb", "codopant": "Be", "share": 50}, "added_cations_1e14_per_cm2": {"Be": 3.63, "Nb": 3.63}, "method": "Learned potentials made this structure. NEP89 quenched the two films, and PET-MAD relaxed them, and then, with every mass set to 25 u, melted the middle of the stack at 5000 K, held it at 3200 K for 4.5 ps, cooled it to 1400 K in 9 ps and then to 100 K, and relaxed it. r²SCAN at 500 eV (PAW, Γ point, dipole correction) then relaxed it for up to 12 steps, towards 0.12 eV/Å. Atoms tagged 0 stayed where the potentials put them, and those tagged 2 moved as one body. The undoped stacks' and crystalline oxides' values were calculated beforehand in the DFT code, with the same PAW files. A threshold shift is the vacuum step of a blank, which is the same stack with a layer of HfO₂, less this stack's.", "check_against_measurements": "This method missed its check: for six elements, differences between mean shifts were 0.32 V off, where 0.25 was allowed and predicting no change gives 0.44. That supports a large change's direction, and not its size. The other quantities are unchecked. No measured shift was compared for Be. No measured shift was compared for Nb.", "limits": "There is no silicon channel, gate metal or fixed charge, and the layer was put at the interface by hand. The potentials have no explicit long-range electrostatics. PET-MAD's energies favour large dipoles more than r²SCAN's do, so it probably exaggerates differences between layers. The slab's free faces can set its gap. The melt's height is fixed by an assumed volume for each oxide, which the added thickness mostly repeats.", "note": "This is one small glass. Its step scatters from glass to glass by 0.6 to 1.2 V, depending on the layer, so only the mean of many is a prediction. A state's shares are as the DFT code divides it among the atoms, and another division would give other shares.", "zero_of_the_shifts": "The blank only adds HfO₂ to HfO₂, which should shift nothing, yet its vacuum step lies 0.26 ± 0.05 V from that of the stack with no layer, for an unknown cause. So the zero of these shifts is unsure by about that much, and those from the blank were mostly more negative than the measured ones. This layer's mean shift is negative from the blank and positive from the stack with no layer, so the calculation doesn't show which way it moves a threshold.", "threshold_shift_of_all_cells_V": {"mean": -0.103, "standard_error": 0.074, "cells": 126, "mean_from_the_stack_with_no_layer": 0.166}, "r2SCAN": {"vacuum_step_hafnia_less_silica_eV": -2.009, "slab_gap_eV": 3.174, "highest_filled_state_shares": {"Si": 0.0, "O": 0.94, "Hf": 0.05, "Be": 0.0, "Nb": 0.0}, "lowest_empty_state_shares": {"Si": 0.0, "O": 0.31, "Hf": 0.06, "Be": 0.0, "Nb": 0.63}, "threshold_shift_V": 0.849, "largest_force_left_eV_per_angstrom": 0.088, "dopants": {"Be": {"effective_coordination_number": 3.05, "oxygen_bond_angstrom": 1.571, "share_of_its_oxygens_on_Si": 0.55, "share_of_its_oxygens_on_Hf": 0.55}, "Nb": {"effective_coordination_number": 4.86, "oxygen_bond_angstrom": 1.925, "share_of_its_oxygens_on_Si": 0.11, "share_of_its_oxygens_on_Hf": 0.78}}, "Si_O_Si_bridges": 44, "oxygens_on_one_Si": 8, "O_O_bonds": 0}, "structure_from_the_learned_potentials": {"cell_angstrom": [10.5, 10.5, 29.0], "elements": "Si Si O O Si O Si O Si Si O O O O O O Si O O Si O O Si O O O O O Si O O O O Si O O Si Si O O Si O Si Si O O Si Si O O O O O O Si O O O O O O O Si O O Si O Si Si O O Si O O O O O O Hf O Hf O O O Hf O O O O O O O Hf O O Hf O O O Hf O Hf Hf Hf Hf O Hf O Hf Hf O Hf O O O O O Hf O O Hf Hf O O Hf Hf O O O O O O O O O Hf Hf O O O Hf O Hf Hf Be Be O Nb O O Be O Be O O O Nb O O O O O O O Nb Nb", "tags": "0101000011100001110111100100111111100110000111000101011000111001111011102221111221112111112212221111212212212112212121122121211112111222112111121111111111111111111111", "positions_angstrom": [[4.026, 0.804, 6.203], [9.455, 3.095, 13.736], [7.85, 9.579, 5.357], [7.784, 6.28, 10.185], [6.425, 9.243, 6.114], [7.815, 1.216, 8.571], [9.622, 6.257, 6.032], [5.628, 2.714, 8.85], [4.206, 7.907, 11.593], [2.782, 2.556, 10.459], [1.579, 5.3, 11.662], [0.784, 2.546, 5.512], [5.471, 4.987, 5.563], [0.204, 5.222, 5.332], [9.85, 6.064, 7.651], [2.875, 7.454, 10.826], [7.154, 2.492, 9.353], [2.17, 10.218, 9.912], [6.724, 6.075, 7.624], [7.135, 5.367, 9.027], [0.002, 4.353, 9.82], [3.568, 3.931, 10.245], [0.585, 4.052, 11.316], [9.876, 7.841, 5.685], [8.093, 5.905, 5.522], [4.459, 9.422, 11.098], [2.8, 4.302, 5.451], [1.184, 4.244, 7.525], [6.954, 6.559, 11.601], [7.096, 2.35, 10.982], [1.302, 6.463, 9.219], [2.209, 2.138, 9.016], [8.24, 2.112, 13.377], [4.707, 4.017, 9.12], [5.698, 5.1, 9.702], [3.598, 0.368, 7.736], [8.024, 10.09, 8.48], [1.493, 6.687, 10.808], [5.376, 6.875, 11.366], [4.524, 2.376, 6.047], [1.084, 0.961, 5.815], [5.212, 10.276, 5.73], [9.383, 9.387, 5.927], [8.17, 9.387, 11.619], [9.905, 3.79, 12.343], [3.814, 1.446, 10.993], [1.238, 4.073, 5.913], [2.177, 0.593, 8.525], [4.113, 4.438, 7.704], [9.513, 9.673, 15.6], [6.049, 7.687, 5.716], [3.75, 7.926, 13.147], [2.629, 0.649, 5.334], [8.328, 9.556, 9.994], [7.026, 1.616, 12.44], [6.734, 9.429, 7.717], [9.28, 9.691, 7.532], [1.032, 0.646, 7.403], [7.874, 3.9, 8.886], [1.524, 2.74, 11.439], [0.259, 7.412, 11.552], [10.432, 10.447, 5.234], [4.257, 4.004, 6.146], [7.218, 0.057, 12.143], [7.195, 5.517, 12.769], [10.182, 7.859, 13.011], [9.5, 9.303, 12.579], [0.467, 5.274, 8.545], [3.206, 10.456, 11.229], [7.49, 8.012, 12.022], [2.573, 10.434, 12.693], [6.55, 6.152, 6.03], [5.475, 9.93, 22.954], [7.941, 8.511, 21.612], [2.925, 10.054, 23.068], [9.424, 9.96, 18.52], [3.573, 5.196, 17.43], [0.254, 4.903, 20.986], [2.724, 3.273, 17.611], [10.448, 10.081, 23.111], [9.777, 1.507, 22.758], [4.179, 3.411, 19.13], [0.145, 8.332, 20.963], [1.197, 1.571, 17.071], [9.544, 4.844, 22.625], [0.13, 1.308, 21.009], [9.423, 2.997, 19.179], [1.365, 6.602, 19.157], [6.739, 6.652, 19.466], [3.542, 1.266, 18.056], [3.036, 6.711, 22.995], [7.965, 4.659, 21.441], [5.236, 1.632, 19.103], [0.54, 3.17, 22.904], [8.41, 6.537, 23.086], [6.696, 10.115, 21.385], [6.931, 2.809, 19.607], [1.393, 8.609, 17.384], [5.419, 5.061, 21.018], [2.886, 7.174, 17.818], [5.505, 1.455, 21.149], [5.614, 8.358, 18.8], [4.18, 8.393, 22.506], [1.87, 3.166, 21.379], [7.737, 6.456, 17.491], [2.693, 8.42, 21.092], [1.581, 10.117, 21.461], [9.703, 7.096, 16.821], [4.232, 1.207, 22.759], [0.041, 1.239, 18.82], [0.995, 4.592, 17.146], [9.602, 8.186, 22.663], [0.35, 6.597, 22.967], [5.45, 8.462, 20.876], [2.77, 4.958, 21.151], [8.918, 4.643, 17.386], [5.758, 1.897, 23.766], [5.063, 5.264, 19.031], [6.264, 10.288, 19.337], [8.627, 3.117, 23.467], [6.906, 6.485, 21.568], [10.43, 4.801, 18.897], [8.016, 1.027, 22.037], [3.131, 7.644, 15.84], [4.299, 5.094, 22.66], [10.251, 5.533, 15.663], [9.258, 6.532, 19.17], [1.379, 5.584, 14.585], [4.05, 6.946, 19.42], [3.456, 3.171, 22.829], [8.834, 1.487, 17.263], [6.442, 3.373, 15.266], [6.808, 0.258, 15.642], [5.528, 6.923, 22.942], [2.71, 1.302, 21.237], [1.663, 6.621, 21.397], [5.439, 5.025, 15.852], [3.94, 9.04, 17.916], [5.988, 4.45, 23.446], [1.45, 3.099, 19.308], [2.636, 10.332, 17.009], [4.085, 3.036, 16.034], [10.408, 8.167, 18.706], [6.817, 2.964, 22.527], [8.029, 5.743, 14.035], [0.424, 9.37, 14.953], [5.686, 1.694, 13.41], [8.202, 10.16, 16.732], [1.435, 0.025, 15.154], [8.972, 4.381, 14.624], [0.72, 1.414, 15.534], [7.23, 6.031, 15.511], [2.744, 0.109, 14.166], [7.385, 8.566, 17.529], [3.827, 0.413, 15.34], [6.23, 1.902, 17.381], [5.481, 1.769, 15.316], [5.516, 6.754, 17.316], [9.36, 6.755, 13.896], [4.192, 5.521, 14.405], [0.91, 8.229, 14.044], [0.081, 2.354, 14.598], [6.501, 4.565, 17.714], [1.382, 10.292, 19.36], [7.792, 3.032, 17.996], [2.823, 6.77, 14.308]]}, "structure_after_r2SCAN": {"cell_angstrom": [10.5, 10.5, 29.0], "elements": "Si Si O O Si O Si O Si Si O O O O O O Si O O Si O O Si O O O O O Si O O O O Si O O Si Si O O Si O Si Si O O Si Si O O O O O O Si O O O O O O O Si O O Si O Si Si O O Si O O O O O O Hf O Hf O O O Hf O O O O O O O Hf O O Hf O O O Hf O Hf Hf Hf Hf O Hf O Hf Hf O Hf O O O O O Hf O O Hf Hf O O Hf Hf O O O O O O O O O Hf Hf O O O Hf O Hf Hf Be Be O Nb O O Be O Be O O O Nb O O O O O O O Nb Nb", "tags": "0101000011100001110111100100111111100110000111000101011000111001111011102221111221112111112212221111212212212112212121122121211112111222112111121111111111111111111111", "positions_angstrom": [[4.026, 0.804, 6.203], [9.563, 3.38, 13.682], [7.85, 9.579, 5.357], [7.898, 6.334, 10.108], [6.425, 9.243, 6.114], [7.815, 1.216, 8.571], [9.622, 6.257, 6.032], [5.628, 2.714, 8.85], [4.321, 7.965, 11.256], [2.798, 2.619, 10.425], [1.701, 5.438, 11.532], [0.784, 2.546, 5.512], [5.471, 4.987, 5.563], [0.204, 5.222, 5.332], [9.85, 6.064, 7.651], [3.199, 7.34, 10.304], [7.18, 2.524, 9.294], [2.2, 10.252, 9.94], [6.724, 6.075, 7.624], [7.191, 5.385, 9.005], [0.035, 4.367, 9.812], [3.579, 3.993, 10.201], [0.69, 4.191, 11.284], [9.876, 7.841, 5.685], [8.093, 5.905, 5.522], [4.548, 9.523, 10.922], [2.8, 4.302, 5.451], [1.184, 4.244, 7.525], [7.144, 6.694, 11.534], [7.224, 2.452, 10.924], [1.24, 6.538, 9.147], [2.185, 2.143, 9.021], [8.375, 2.356, 13.336], [4.749, 4.051, 9.11], [5.772, 5.096, 9.725], [3.598, 0.368, 7.736], [8.024, 10.09, 8.48], [1.729, 6.804, 10.647], [5.592, 7.055, 11.275], [4.524, 2.376, 6.047], [1.084, 0.961, 5.815], [5.212, 10.276, 5.73], [9.383, 9.387, 5.927], [8.305, 9.527, 11.607], [9.994, 4.091, 12.31], [3.872, 1.539, 10.93], [1.238, 4.073, 5.913], [2.177, 0.593, 8.525], [4.113, 4.438, 7.704], [9.71, 10.11, 15.518], [6.049, 7.687, 5.716], [3.559, 7.976, 12.691], [2.629, 0.649, 5.334], [8.36, 9.607, 9.987], [7.195, 1.786, 12.393], [6.734, 9.429, 7.717], [9.28, 9.691, 7.532], [1.032, 0.646, 7.403], [7.905, 3.918, 8.804], [1.582, 2.854, 11.456], [0.779, 7.743, 11.564], [10.432, 10.447, 5.234], [4.257, 4.004, 6.146], [7.397, 0.207, 12.198], [7.366, 5.656, 12.706], [10.47, 8.137, 12.921], [9.71, 9.503, 12.439], [0.467, 5.274, 8.545], [3.303, 10.545, 11.184], [7.703, 8.121, 12.022], [2.78, 10.557, 12.69], [6.55, 6.152, 6.03], [5.7, 10.476, 22.744], [8.166, 9.056, 21.402], [3.151, 10.599, 22.858], [9.642, 10.463, 18.388], [3.806, 5.693, 17.232], [0.484, 5.444, 20.793], [2.936, 3.782, 17.429], [10.674, 10.627, 22.901], [10.002, 2.052, 22.548], [4.381, 3.933, 18.957], [0.367, 8.871, 20.755], [1.385, 2.072, 16.912], [9.769, 5.39, 22.415], [0.359, 1.828, 20.804], [9.626, 3.514, 19.019], [1.566, 7.125, 18.961], [6.938, 7.164, 19.268], [3.752, 1.781, 17.917], [3.262, 7.257, 22.785], [8.19, 5.204, 21.231], [5.439, 2.162, 18.913], [0.766, 3.716, 22.694], [8.635, 7.082, 22.876], [6.922, 10.661, 21.175], [7.136, 3.36, 19.44], [1.571, 9.077, 17.154], [5.652, 5.583, 20.823], [3.092, 7.656, 17.584], [5.73, 2.0, 20.939], [5.815, 8.867, 18.598], [4.405, 8.939, 22.296], [2.095, 3.712, 21.169], [7.924, 6.948, 17.295], [2.918, 8.966, 20.882], [1.807, 10.662, 21.251], [9.912, 7.546, 16.645], [4.457, 1.752, 22.548], [0.235, 1.764, 18.639], [1.213, 5.102, 16.995], [9.827, 8.731, 22.453], [0.575, 7.142, 22.757], [5.668, 8.999, 20.672], [2.996, 5.504, 20.941], [9.123, 5.136, 17.232], [5.983, 2.443, 23.556], [5.272, 5.775, 18.843], [6.471, 10.816, 19.126], [8.853, 3.662, 23.257], [7.131, 7.031, 21.358], [10.644, 5.316, 18.72], [8.241, 1.572, 21.827], [3.349, 8.007, 15.605], [4.525, 5.64, 22.45], [10.408, 5.946, 15.478], [9.447, 7.033, 19.013], [1.563, 5.804, 14.431], [4.256, 7.454, 19.206], [3.682, 3.716, 22.619], [9.04, 1.989, 17.122], [6.58, 3.805, 15.039], [6.988, 0.708, 15.534], [5.754, 7.468, 22.732], [2.935, 1.848, 21.027], [1.889, 7.166, 21.187], [5.636, 5.464, 15.653], [4.131, 9.515, 17.705], [6.214, 4.995, 23.236], [1.647, 3.624, 19.127], [2.786, 10.828, 16.958], [4.263, 3.516, 15.882], [10.584, 8.629, 18.486], [7.043, 3.509, 22.317], [8.219, 6.003, 13.918], [0.652, 9.67, 15.015], [5.83, 1.964, 13.304], [8.397, 10.657, 16.61], [1.632, 0.386, 15.091], [9.12, 4.665, 14.594], [0.926, 1.78, 15.408], [7.455, 6.458, 15.335], [2.938, 0.441, 14.118], [7.62, 9.049, 17.393], [4.002, 0.892, 15.244], [6.446, 2.419, 17.209], [5.64, 2.191, 15.182], [5.736, 7.265, 17.114], [9.602, 6.981, 13.709], [4.414, 5.881, 14.182], [1.052, 8.506, 14.1], [0.235, 2.659, 14.478], [6.697, 5.058, 17.521], [1.648, 10.846, 19.109], [8.006, 3.546, 17.837], [2.957, 7.014, 14.142]]}, "run_times": ["melt and quench of 2 cells with the learned potential PET-MAD, 64 runs (166 atoms): 3,505 to 8,430 s each on 4 vCPUs (AMD EPYC).", "r²SCAN relaxation, 128 runs (166 atoms): 115 to 928 s each on 16 vCPUs (AMD EPYC, Intel Xeon).", "HSE06 single point, 4 runs (166 atoms): 408 to 660 s each on 16 vCPUs (AMD EPYC, Intel Xeon)."]}